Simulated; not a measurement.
{"formula": "CaZrO3", "space_group": "Pnma", "property": "lattice thermal conductivity", "of": {"temperature_K": 300}, "method": {"name": "the phonons' Boltzmann equation with three-phonon, four-phonon and isotope scattering, and wave-like tunnelling between branches, on forces from r²SCAN", "program": "The DFT code, phono3py 4.13 and FourPhonon 1.3, with our own scripts for the force constants", "known_error": "In our test of r²SCAN near 300 K on 44 crystals that are bonded in three dimensions, it lay typically 13% above single crystals' measured values and 50% above polycrystals', and one in ten was off by a factor of 2."}, "notes": ["The conductivity is a mean over directions, for the perfect lattice as it is at 0 K, whether or not that survives to this temperature.", "The force constants were fitted to the forces in 70 randomly displaced supercells, with Born charges found by perturbation theory with r²SCAN.", "The strongest bonds set the cubic forces' share, which says little of a loosely held atom.", "The carriers' medians are weighted by the heat that each mode carries, and that of the free path needn't be the product of the other two. These medians follow whichever modes still carry the heat, so more scattering can raise them.", "Branches are counted from the lowest at each wavevector.", "The phonons' mesh has 315 wavevectors, and a listed mode's share of the heat is that of all its equivalent wavevectors together. The modes nearest Γ also stand for the longer waves that the mesh misses, so their shares, and those of the lowest frequencies, depend on the mesh. The four-phonon rates are sampled at random, so the lifetime and share of a mode that is scattered mostly that way can be far off.", "Tunnelling between branches is in the conductivity, and is left out of the shares of the heat and of the medians. Tunnelling isn't calculated again for any figure in grains, with one isotope or without four-phonon scattering.", "The grains' walls are taken to scatter every phonon.", "Wavevectors q are in the reciprocal axes of the conventional cell.", "The remaining notes are on the crystal's structure and ground state.", "The gap in r²SCAN is typically 20 to 30% too narrow, by our tests."], "caution": "The crystal's structure or ground state is in some doubt; see the notes after the results.", "structure": {"cell": {"a": 5.77, "b": 8.013, "c": 5.579}, "sites": [["Ca", "4c", 0.0516, 0.25, 0.4861], ["Zr", "4a", 0, 0, 0], ["O", "4c", 0.4583, 0.25, 0.6079], ["O", "8d", 0.2002, 0.5573, 0.6976]], "relaxed_in": "r²SCAN", "starting_structure": "a measured one from the Crystallography Open Database"}, "values": {"conductivity_W_per_m_K": 4.3, "conductivity_by_axis_W_per_m_K": {"a": 4.0, "b": 4.6, "c": 4.4}, "isotopically_pure_conductivity_W_per_m_K": 4.4, "conductivity_in_100_nm_grains_W_per_m_K": 3.3, "lattice_thermal_diffusivity_mm2_per_s": 1.7, "isochoric_heat_capacity_MJ_per_m3_K": 2.58, "heat_carriers": {"median_free_path_nm": 21, "median_speed_km_per_s": 3.7, "median_lifetime_ps": 5.4, "percent_of_heat_capacity_that_carries_half_the_heat": 0.56}, "frequency_below_which_heat_is_carried_cm-1": {"50%": 79, "90%": 272}, "percent_of_heat_by_frequency_cm-1": {"0 to 50": 23, "50 to 100": 42, "100 to 150": 11, "150 to 200": 7, "200 to 250": 5, "250 to 300": 5, "300 to 350": 2, "350 to 400": 2, "over 400": 3}, "percent_of_heat_by_branch": {"1": 25, "2": 19, "3": 23, "4": 2, "5": 1, "6": 1, "7 to 60": 30}, "modes_that_carry_the_most_heat": [{"branch": 1, "at": "q = (0, 0, 1/9)", "equivalent_wavevectors": 2, "frequency_cm-1": 28, "speed_km_per_s": 4.1, "lifetime_ps": 67, "percent_of_heat": 4.5}, {"branch": 3, "at": "q = (0, 0, 1/9)", "equivalent_wavevectors": 2, "frequency_cm-1": 50, "speed_km_per_s": 7.4, "lifetime_ps": 18, "percent_of_heat": 4.0}, {"branch": 3, "at": "q = (1/7, 0, 0)", "equivalent_wavevectors": 2, "frequency_cm-1": 67, "speed_km_per_s": 7.7, "lifetime_ps": 12, "percent_of_heat": 3.9}, {"branch": 3, "at": "q = (0, 1/5, 0)", "equivalent_wavevectors": 2, "frequency_cm-1": 65, "speed_km_per_s": 7.5, "lifetime_ps": 12, "percent_of_heat": 3.8}, {"branch": 1, "at": "q = (0, 1/5, 0)", "equivalent_wavevectors": 2, "frequency_cm-1": 35, "speed_km_per_s": 4.0, "lifetime_ps": 39, "percent_of_heat": 3.6}, {"branch": 3, "at": "q = (1/7, 0, 1/9)", "equivalent_wavevectors": 4, "frequency_cm-1": 84, "speed_km_per_s": 7.4, "lifetime_ps": 6.4, "percent_of_heat": 3.1}, {"branch": 3, "at": "q = (1/7, 1/5, 0)", "equivalent_wavevectors": 4, "frequency_cm-1": 90, "speed_km_per_s": 7.1, "lifetime_ps": 5.5, "percent_of_heat": 2.5}, {"branch": 3, "at": "q = (0, 1/5, 1/9)", "equivalent_wavevectors": 4, "frequency_cm-1": 79, "speed_km_per_s": 6.9, "lifetime_ps": 5.9, "percent_of_heat": 2.5}], "heat_capacity_weighted_anharmonic_linewidth_percent_of_frequency": 2.9, "cubic_forces_at_classical_thermal_displacements_percent_of_harmonic": 15, "four_phonon_percent_of_heat_carrying_phonons_scattering": 15, "tunnelling_percent_of_conductivity": 16}, "measured": ["Measured: thermal conductivity 4.6 W/(m K) (commercial dielectric ceramic grade)."], "ground_state": {"method": "r²SCAN", "program": "dft", "energy_above_hull_meV_per_atom": 0, "magnetic_order": "none"}, "notes_on_the_results": {"notes": ["The conductivity would be 19% higher without four-phonon scattering, and unchanged in the relaxation-time approximation.", "Our own correction for the longest sound waves, which phono3py's mesh samples poorly, gives 15% of the conductivity.", "A separate calculation of its harmonic spectrum, by frozen waves, found no imaginary mode at its own wavevectors.", "The remaining notes are on the crystal's structure and ground state.", "Learned potentials relaxed some other structures of this formula and put them higher, and DFT didn't calculate them, so one may still be lower."]}, "run_times": {"this_property": ["Drawing of randomly displaced supercells: 2 s on 4 vCPUs (Intel Xeon).", "r²SCAN single point, 74 runs: from 7 s (60 atoms, 2×2×2 k-mesh) to 48 s (100 atoms, 4 k-points) on 16 vCPUs, summing to 19 min.", "r²SCAN DFPT permittivity and Born charges with their ground state (20 atoms, 36 k-points, 144-point k-mesh for the field's response in a reduced basis): 1.9 min on 16 vCPUs (AMD EPYC).", "phono3py and FourPhonon, phonon Boltzmann transport with three-phonon scattering and randomly sampled four-phonon processes, after a fit of force constants to given forces (20 atoms, 315 three-phonon q-points): 6.3 min on 16 vCPUs (AMD EPYC).", "Together these used 7.1 vCPU-hours."]}}